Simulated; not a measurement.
{"formula": "BaY2Mg3", "space_group": "P4/mmm", "property": "optical response and colour of a metal", "method": {"name": "r²SCAN", "program": "dft", "known_error": "In our tests on 21 metals, its reflectance near 633 nm missed the measured one by 4 percentage points in the median, but by 19 to 28 in copper, TiN and AuAl₂, and in an earlier test by 38 in VN."}, "notes": ["The spectrum is that of independent particles, without local fields or spin–orbit coupling. The free electrons' damping isn't calculated, but taken as 0.1 eV. The transitions between bands are smeared by 0.1 eV, and their lifetimes, which would smooth peaks and dips, are left out.", "A reflectance is a flat surface's at normal incidence, and the colour is that of its mirror reflection in daylight. They and ε are means over polarisations. The film is free-standing and has that mean ε, and the sunlight is AM1.5G. The sphere is far smaller than the wavelength, and a value for a range is a mean over photon energy. The dip is the lowest clear local minimum from 390 to 750 nm, and its place is only rough.", "The lowest plasmon is taken as the first energy at which ε₁ rises through zero with an ε₂ under 2, or under 5 if that zero is sharp. The strongest peak of energy loss can lie far higher. Over 8 eV ε₁ often grazes zero, so the plasmon can be many eV wide, and another zero could have counted. Its energy hasn't been tested against measurement."], "values": {"unscreened_plasma_energy_of_free_electrons_eV": 2.76, "least_unscreened_plasma_energy_over_polarisations_eV": 2.17, "polarisation_of_plasmon_and_onset": "across c", "lowest_plasmon_eV": 9.98, "interband_onset_eV": null, "reflectance_percent": {"450 nm": 56, "550 nm": 52, "633 nm": 52, "650 nm": 54}, "permittivity_at_633_nm": {"ε1": -3.5, "ε2": 12}, "dip_in_reflectance": {"wavelength_nm": 580, "reflectance_percent": 50}, "interband_ε2": {"0.5 eV": 74, "0.75 eV": 31, "1 eV": 25, "1.25 eV": 22, "1.5 eV": 18, "2 eV": 12, "3 eV": 7.5, "5 eV": 4.6}, "plasmonic_quality_−ε1/ε2_at_633_nm": 0.28, "colour_CIELAB": {"L*": 77, "a*": 0, "b*": -2, "C*": 2}, "sunlight_absorbed_by_an_opaque_piece_percent": 42, "daylight_through_a_10_nm_film_percent": 33, "width_of_hyperbolic_range_eV": 0.0, "absorption_of_a_small_sphere_in_water_um2_per_um3": {"400 to 700 nm": 25, "700 to 1350 nm": 7.3}, "mean_interband_ε2_from_800_to_2500_nm": 29}, "structure": {"cell": {"a": 3.921, "c": 12.354}, "sites": [["Ba", "1a", 0, 0, 0], ["Y", "2g", 0, 0, 0.3522], ["Mg", "1d", 0.5, 0.5, 0.5], ["Mg", "2h", 0.5, 0.5, 0.2068]], "relaxed_in": "r²SCAN", "starting_structure": "a calculated one from the Alexandria database"}, "ground_state": {"method": "r²SCAN", "program": "dft", "energy_above_hull_meV_per_atom": 35, "magnetic_order": "none"}, "notes_on_the_results": {"notes": ["The free electrons' plasma energy is 2.76 eV (3.0 across c and 2.2 along c). The plasmon is given for light polarised across c, where the crystal conducts best. With the transitions between bands, the lowest plasmon lies at 9.98 eV, where that polarisation's ε₁ rises through zero and ε₂, with the free electrons' part, is 0.20.", "Up to 8 eV, the mean ε₂ of the transitions between bands has a local peak of 5.3 at 4.8 eV. For light polarised across c, the ε₂ of the transitions between bands is already over 1 at 0.3 eV, the lowest energy that is looked at, so no onset is given. A clear window, in which it stays under 1 just above the plasmon, is looked for only where the plasmon lies under 5 eV.", "At 633 nm, depending on the polarisation, it reflects 55% across c and 47% along c, a contrast of 9 points by the unrounded values.", "The absorption of a small sphere of it in water has no strong, clear peak between 0.5 and 5 eV, but rises to 100 μm² per μm³ by 5 eV. The sphere's plasmon needs ε₁ near −3.5 and a small ε₂.", "From 2.08 eV to 2.20 eV, ε₁ is negative for one polarisation and positive for another, and that is the widest of several such stretches. But to count as hyperbolic it has to be larger in size than ε₂ in both, and no such range is 0.05 eV wide. Within that stretch it comes nearest at 2.16 eV, where ε is −3.2 + 13i across c and 0.47 + 14i along c."]}, "run_times": {"this_property": ["r²SCAN single point with independent-particle optics (6 atoms, 324 k-points, 162-point k-mesh for the optics, 100 bands, k·p interpolation between the k-points): 46 s on 4 vCPUs (AMD EPYC)."]}}